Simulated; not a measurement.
{"formula": "Na2RuO3", "space_group": "C2/c", "property": "band gap and magnetic moments under pressure", "method": {"name": "r²SCAN, from cells of slightly less and more volume with the shape and atoms relaxed, at 0 K", "program": "dft", "known_error": "In our tests of r²SCAN on nine mostly stiff crystals without moments, the gap's dE/d ln V was on average 1.0 eV from the measured one and its dE/dP 7 meV per GPa, though a soft crystal's error per GPa can be many times that, and those tests say nothing of a magnet's slopes."}, "notes": ["The remaining notes are on the crystal's structure and ground state.", "r²SCAN can choose the wrong magnetic order, or give one to a crystal that really has none."], "caution": "Some of these results are doubtful; see the notes after them.", "structure": {"cell": {"a": 5.424, "b": 9.311, "c": 10.711, "beta": 99.79}, "sites": [["Na", "4c", 0.25, 0.25, 0], ["Na", "4e", 0, 0.5854, 0.25], ["Na", "8f", 0.2386, 0.4201, 0.5012], ["Ru", "4e", 0, 0.2525, 0.25], ["Ru", "4e", 0, 0.9173, 0.25], ["O", "8f", 0.0979, 0.0852, 0.1473], ["O", "8f", 0.1438, 0.4004, 0.146], ["O", "8f", 0.1446, 0.2295, 0.6466]], "relaxed_in": "r²SCAN", "starting_structure": "a measured one from the Crystallography Open Database"}, "values": {"gap_slope_with_pressure_meV_per_GPa": -2.3, "gap_slope_with_log_volume_eV": 0.24, "least_direct_gap_slope_with_log_volume_eV": 0.32, "log_moment_slope_with_log_volume": 0.12, "hydrostatic_bulk_modulus_GPa": 105}, "ground_state": {"method": "r²SCAN", "program": "dft", "energy_above_hull_meV_per_atom": 0, "band_gap_eV": 0.69, "magnetic_order": "antiferromagnetic"}, "notes_on_the_results": {"notes": ["With 2% less and more volume (steps of 0.02 in ln V), and the shape and atoms relaxed, in the same magnetic order, the pressure changes by +2.20 and −2.01 GPa, which is a bulk modulus of 105 GPa. Each 1% of volume changes a by 0.27%, b by 0.27% and c by 0.46%, and the angles too.", "The r²SCAN gap changes by −5 meV when squeezed and by +5 meV when stretched, so dE/d ln V is 0.24 eV and dE/dP is −2.3 meV per GPa.", "The least direct gap changes by −6 meV when squeezed and by +7 meV when stretched, so its dE/d ln V is 0.32 eV and its dE/dP is −3.0 meV per GPa.", "The integral of the spin density's size, which is 0.32 μB per atom, changes by −0.25% when squeezed and by +0.24% when stretched, so d ln m/d ln V is 0.12.", "A slope of under 1 eV in the volume is within the method's error, so even its sign is unsure.", "The remaining notes are on the crystal's structure and ground state.", "In its magnetic order, a distortion strains the crystal by up to 0.8% and shifts atoms by up to 0.05 Å, which is averaged out in the structure that is given.", "Without a U, the gap in r²SCAN of a compound with moments on an open d shell can be several times too narrow.", "The ground state leaves out spin–orbit coupling, which is strong on Ru, and can change or remove the moments, and with them the order and any gap."]}, "run_times": {"this_property": ["r²SCAN relaxation in a fixed cell, 9 runs (48 atoms, 72 k-points, spin-polarised): from 91 s (2 steps) to 3.6 min (6 steps) on 16 vCPUs (AMD EPYC), summing to 26 min.", "r²SCAN single point with band energies, 3 runs (48 atoms, 72 k-points, bands at 49 k-points, spin-polarised): 61 to 97 s each on 16 vCPUs (AMD EPYC), summing to 3.7 min.", "Together these used 7.9 vCPU-hours."]}}